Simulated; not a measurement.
{"formula": "La2Ga3Ge", "space_group": "Fmmm", "property": "orbital make-up of the electronic states", "method": {"name": "r²SCAN, with Löwdin's projections of the states", "program": "our DFT code", "known_error": "In our tests on 61 crystals, our DFT code and VASP agreed within 0.05 eV on a centre and 1 point on a share nine times in ten, but another choice of orbitals often changes a share by 10 to 60% of itself, and typically moves a centre by 0.1 eV, or by 0.3 for an early metal's d and 0.7 for a metal's p."}, "notes": ["Our DFT code projects the states on free atoms' orbitals, made orthogonal by Löwdin's method, and our own script averages over energy, so counts and shares are approximate.", "A shell's centre is the mean energy of the middle 80% of its filled states, over all its element's atoms, and its marks are the means around their 10% and 90% points. Its count includes its share of the bonds, so a formally empty shell has one too.", "Energies are from the Fermi level, and states are counted down to −12 eV, or −17 for La 5d, Ga 4s, Ga 4p, Ge 4s and Ge 4p. A shell may have gaps between its marks, so its centre is a mean and needn't be a level. Weight in a distant band can pull a mark far out, and the centre too.", "Densities of states are of both spins, and are converged to about 5%, except beside narrow peaks and in dips. Those at the Fermi level are averaged over about 0.1 eV, so beside a steep edge they take in its tail.", "The rest of the states lies in shells that aren't named, such as most elements' outer s, or in no orbital, as between the atoms. Most metals' empty p shells aren't projected on, so their neighbours' counts and shares take in part of that weight.", "The d shell of La is wide enough to take in part of the neighbours' states, so its weight in the filled states and at the Fermi level can be too high.", "The f shell of La is empty in the free atom, so its count is mixed in from other states, and its weight in the filled states and at the Fermi level depends much on the projection."], "structure": {"cell": {"a": 8.517, "b": 8.986, "c": 14.745}, "sites": [["La", "8f", 0.25, 0.25, 0.25], ["La", "8h", 0, 0.2464, 0], ["Ga", "8i", 0, 0, 0.3344], ["Ga", "16n", 0.2477, 0, 0.417], ["Ge", "8i", 0, 0, 0.1672]], "relaxed_in": "r²SCAN", "starting_structure": "a calculated one from the Alexandria database"}, "values": {"filled_shells": {"La 5d": {"electrons_per_atom": 2.1, "centre_eV": -1.89, "lower_mark_eV": -7.1, "upper_mark_eV": -0.3}, "La 4f": {"electrons_per_atom": 0.1, "centre_eV": -1.73, "lower_mark_eV": -5.4, "upper_mark_eV": -0.2}, "Ga 4s": {"electrons_per_atom": 1.0, "centre_eV": -7.06, "lower_mark_eV": -9.6, "upper_mark_eV": -3.7}, "Ga 4p": {"electrons_per_atom": 2.2, "centre_eV": -2.74, "lower_mark_eV": -7.6, "upper_mark_eV": -0.8}, "Ge 4s": {"electrons_per_atom": 1.2, "centre_eV": -9.09, "lower_mark_eV": -10.2, "upper_mark_eV": -5.1}, "Ge 4p": {"electrons_per_atom": 2.8, "centre_eV": -2.96, "lower_mark_eV": -6.7, "upper_mark_eV": -1.3}}, "states_at_the_fermi_level_per_eV_per_atom": 0.36, "mean_states_per_eV_per_atom_in_ranges_from_the_fermi_level": {"−1.5 to 0 eV": 0.56, "−0.3 to 0 eV": 0.42, "0 to 0.3 eV": 0.31, "0 to 1.5 eV": 0.5}, "shares_at_the_fermi_level_percent": {"La 5d": 65, "Ga 4p": 20, "La 4f": 6, "Ge 4p": 4, "Ga 4s": 1, "the rest": 3}, "states_at_the_fermi_level_per_eV_per_atom_of_its_element": {"La 5d": 0.71, "La 4f": 0.063, "Ga 4s": 0.01, "Ga 4p": 0.14, "Ge 4s": 0.008, "Ge 4p": 0.098}}, "ground_state": {"method": "r²SCAN", "program": "our DFT code", "energy_above_hull_meV_per_atom": 0, "magnetic_order": "none"}, "notes_on_the_results": {"notes": ["Within 1.5 eV of the Fermi level the density of states, per eV and atom and averaged over about 0.1 eV, is highest (0.98) at +1.15 eV. Within 1.5 eV of the Fermi level it is lowest (0.19) at +0.55 eV."]}, "run_times": {"this_property": ["Our DFT code, r²SCAN single point with density of states (12 atoms, 6×6×6 k-mesh, 12×12×12 k-mesh for the density of states): 65 s on 16 vCPUs (Intel Xeon)."]}}